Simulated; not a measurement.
{"formula": "Sc2(SeO3)3", "space_group": "P6_3/m", "property": "point defect", "of": {"defect": "N on O's site", "site": ["O", "6h", 0.1275, 0.509, 0.25]}, "method": {"name": "HSE06 supercell at one k-point, with the atoms held where r²SCAN left them after a search in PBEsol, and corrected for its size", "program": "VASP 6.6.1, with our DFT code for the band gap and the permittivities, and pydefect 0.10.1 for the correction"}, "notes": ["Only the nearest neighbours are listed, so longer bonds may be left out.", "The remaining notes are on the crystal's structure and ground state.", "The gap in r²SCAN is typically 20 to 30% too narrow, by our tests."], "caution": "Some of these results are doubtful; see the notes after them.", "values": {"host_band_gap_eV": 5.71, "stable_charges": [1, 0, -1], "transition_levels": [{"charges": "+1/0", "above_valence_band_eV": 0.78, "below_conduction_band_eV": 4.93}, {"charges": "0/-1", "above_valence_band_eV": 2.55, "below_conduction_band_eV": 3.16}]}, "structure": {"cell": {"a": 8.187, "c": 7.671}, "sites": [["Sc", "4f", "1/3", "2/3", 0.0449], ["Se", "6h", 0.3018, 0.0319, 0.25], ["O", "6h", 0.1275, 0.509, 0.25], ["O", "12i", 0.1678, 0.7489, 0.5783]], "relaxed_in": "r²SCAN", "starting_structure": "a measured one from the Crystallography Open Database"}, "ground_state": {"method": "r²SCAN", "program": "our DFT code", "energy_above_hull_meV_per_atom": 0, "magnetic_order": "none"}, "notes_on_the_results": {"notes": ["Charges from +1 to −1 were calculated, in a supercell of 84 atoms whose images lie 11.2 Å apart. There, at one mean-value k-point, away from Γ, VASP relaxed ten defect structures with PBEsol, and then, with r²SCAN, the best at each charge that the defect held. A relaxation stops, often at its first step in the second functional, once it is predicted to gain under 4 meV more in the first or 8 meV in the second, and that gain is counted. One that runs out of steps may have up to 50 meV left. The size correction (after Kumagai and Oba) uses a static permittivity of 7.5 to 9.1 by axis. Of two sites it is on the one that is lowest at a charge of −1, by 0.14 eV in PBEsol. Its other charges were started only there, and on another site its levels may differ.", "VASP then ran HSE06 on three of the defect's structures and on the perfect cell, with the atoms held. Those are the states that were stable in r²SCAN or might become so, and the hybrid hasn't tested any other charge. The valence-band top is the perfect cell's highest level, moved by r²SCAN's step from its k-point to the true top, and the gap of 5.7 eV is HSE06's by our DFT code.", "As the Fermi level rises through the gap, the defect's charge goes from +1 to 0, then −1. (+1/0) lies 0.78 eV above the valence-band top and 4.93 eV below the conduction-band bottom. (0/−1) lies 2.55 eV above the valence-band top and 3.16 eV below the conduction-band bottom.", "Counting from the valence-band top, the study from r²SCAN's energies, in the same gap, has (+1/0) at 0.84 eV; (0/−1) at 2.46 eV.", "At a charge of −1, it has 1 Se at 1.70 Å and 2 Sc at 2.11 Å, where O had 1 Se at 1.73 Å and 2 Sc at 2.19 Å. At a charge of 0, with one unpaired electron and 80% of the atoms' spin on one N, it has 1 Se at 1.75 Å and 2 Sc at 2.26 Å, where O had 1 Se at 1.73 Å and 2 Sc at 2.19 Å. At a charge of +1, it has 1 Se at 1.62 Å and 2 Sc at 2.30 Å, where O had 1 Se at 1.73 Å and 2 Sc at 2.19 Å, and one Se atom has moved 0.7 Å off its site.", "At a charge of +1, HSE06 leaves a force of 1.0 eV/Å, net of any in the perfect cell, on an atom, so that state might gain up to some tenths of an eV by relaxing.", "In the study in r²SCAN, the last hole at a charge of +1 is bound hardly more deeply, if at all, than one that traps itself in the perfect crystal, which gains 0.82 eV with its self-interaction avoided. So it may belong or pass to the host, and that charge may not be stable. HSE06 often makes so wide a gap too narrow, by a few tenths of an eV or, in the widest, by over 2 eV, so levels may lie further from one edge or both than is given, and one just inside the true gap may be missed."], "on_the_method": {"known_error": "Only two deep acceptors' levels were checked, which were 0.06 and 0.13 eV deeper than measured."}}, "run_times": {"this_property": ["Our DFT code, r²SCAN single point (28 atoms, 3×3×3 k-mesh): 9 s on 4 vCPUs (Intel Xeon 6975P-C).", "Our DFT code, HSE06 single point with band energies (28 atoms, 3×3×3 k-mesh, bands at 1 k-point): 2.0 min on 16 vCPUs (Intel Xeon).", "Our DFT code, r²SCAN single point with band energies (28 atoms, 4×4×4 k-mesh, bands at 4 k-points): 30 s on 4 vCPUs (Intel Xeon).", "Our DFT code, r²SCAN DFPT Γ-point phonons, permittivity and Born charges with their ground state (28 atoms, 3×3×3 k-mesh, further k-points of its own for the field's response): 78 s on 16 vCPUs (AMD EPYC).", "pydefect, finite-size charge corrections, 11 runs: 2 to 3 s each on 4 vCPUs (AMD EPYC), summing to 27 s.", "Its runs, timed or not, include those on the perfect crystal, and the semilocal search for the defect's structures."]}}